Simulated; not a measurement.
{"formula": "Tl2PbCuF6", "space_group": "P-1", "property": "electric field gradients and quadrupole couplings", "method": {"name": "r²SCAN+U (U = 3 eV on Cu)", "program": "dft", "known_error": "In our tests on 74 crystals, none a known magnet or with a U, 83 quadrupole couplings lay typically 10% from the measured ones, but small ones can be far off, and in four salts with nearly degenerate d orbitals Fe's Mössbauer splittings were mostly 1.6 to 3 times too large."}, "notes": ["The gradients are for atoms at rest. Vzz is the tensor's principal value of largest size. A coupling is the size of eQVzz/h, for the isotope's tabulated quadrupole moment Q (Stone, IAEA, INDC(NDS)-0833, 2021). A site's number counts its element's sites in the structure's order.", "Spin–orbit coupling is left out, which can move the gradients at and beside Tl and Pb. In our tests it moved some heavy elements' by next to nothing, and Bi's in Bi₂Se₃ by over half.", "We haven't compared a gradient at Tl and Pb with measurement, so the known error doesn't cover it.", "The gradients are those of the magnetic state, whose order, uneven filling of the orbitals or slight distortion can give a site a gradient or an asymmetry that the structure's symmetry forbids. Where it makes a site's atoms differ, the largest is given. An NQR line leaves out the hyperfine field of that order, which would split it.", "The remaining notes are on the crystal's structure and ground state.", "In our tests on five chlorides and bromides, the gap in r²SCAN with a U was up to 1.5 eV too narrow. We have tested no fluoride, whose gap may be several eV too narrow.", "r²SCAN+U can choose the wrong magnetic order, or give one to a crystal that really has none.", "Where Cu is beyond divalent, the gap and the moments can be false: r²SCAN with a U gave both to LaCuO₃, whose films are paramagnetic metals (Wang et al., arXiv:2504.07369, 2025)."], "caution": "The crystal's structure or ground state is in some doubt; see the notes after the results.", "structure": {"cell": {"a": 6.075, "b": 6.038, "c": 6.159, "alpha": 116.2, "beta": 118.52, "gamma": 90.16}, "sites": [["Tl", "2i", 0.2595, 0.7321, 0.5024], ["Pb", "1a", 0, 0, 0], ["Cu", "1e", 0.5, 0.5, 0], ["F", "2i", 0.2202, 0.6598, 0.9742], ["F", "2i", 0.3028, 0.2949, 0.5079], ["F", "2i", 0.3234, 0.2222, 0.9831]], "relaxed_in": "r²SCAN+U (U = 3 eV on Cu)", "starting_structure": "a calculated one from the Alexandria database"}, "values": {"sites": {"Tl": {"Vzz_1e21_V_per_m2": -5.06, "asymmetry": 0.51}, "Pb": {"Vzz_1e21_V_per_m2": -12.1, "asymmetry": 0.41}, "Cu": {"Vzz_1e21_V_per_m2": -23.6, "asymmetry": 0.04, "Vzz_axis": "at 90° to its shortest bond (to F)", "isotope": "63Cu", "quadrupole_coupling_size_MHz": 125, "highest_NQR_line_MHz": 62.7}, "F1": {"Vzz_1e21_V_per_m2": 8.66, "asymmetry": 0.12}, "F2": {"Vzz_1e21_V_per_m2": 2.49, "asymmetry": 0.21}, "F3": {"Vzz_1e21_V_per_m2": 8.88, "asymmetry": 0.12}}}, "ground_state": {"method": "r²SCAN+U", "program": "dft", "energy_above_hull_meV_per_atom": 45, "magnetic_order": "antiferromagnetic"}, "notes_on_the_results": {"notes": ["By Löwdin's projections, Cu's d orbitals hold 9.16 electrons, and dxy + dx²−y² − (dxz + dyz)/2 − dz² is −0.77, with z along the axis of Vzz. These counts move charge from anions to cations, so they compare only between sites with like neighbours, and to about 0.03 electron. A positive imbalance makes Vzz more positive, but uneven p orbitals, which aren't counted, often outweigh it.", "The remaining notes are on the crystal's structure and ground state.", "The electrons with a U may settle in several states, and this is the lowest that a search found in this cell."]}, "run_times": {"this_property": ["r²SCAN+U single point with electric field gradients (20 atoms, 108 k-points, spin-polarised): 34 s on 16 vCPUs (Intel Xeon).", "r²SCAN+U single point (20 atoms, 108 k-points, spin-polarised): 50 s on 16 vCPUs (Intel Xeon).", "Together these used 22 vCPU-minutes."]}}